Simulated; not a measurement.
{"material": "amorphous La₃₈Hf₂₆Si₁₉Al₁₇ oxide", "family": "amorphous high-κ oxides", "design": {"base": "La", "second": "Al", "second_percent": 17, "third": "Si", "third_percent": 19, "fourth": "Hf", "fourth_percent": 26, "nitrogen": 0}, "nominal_atomic_percent": {"Al": 6.24, "Hf": 9.54, "La": 13.94, "O": 63.3, "Si": 6.97}, "method": "One cell of this glass, which learned potentials quenched from the melt and DFT then relaxed. One cell's values scatter about the glass's. Springs kept the hot anions from pairing. So fast a quench leaves more disorder than a real glass has, and the composition may really crystallise or unmix. VASP then calculated the cells in r²SCAN+rVV10 at one k-point, without spin. A cell counts as relaxed if no force is over 0.15 eV/Å. A learned potential proposes how the ions follow a strain or a field, and directions in which it slides are pinned. That can leave one cell's modulus a fifth too high. The moduli are Voigt's averages, an upper bound. Neighbours are counted within 1.32 times the cation's usual distance to its three nearest anions, and their means are over the cations. The mean bond length averages each kind of bond's median. The formation energy is from the elements' crystals and molecules, whose runs had their own cutoff and k-meshes, with no correction. The electrons' responses are plain r²SCAN's. The spectrum is of independent electrons on a finer mesh, with the empty bands raised by HSE06's shift. Tauc's line is fitted where α is 30,000 to 200,000 per cm, and no gap is given where it ends well below the cells' lowest transitions. The index is at 633 nm, from ε∞ in a finite field, with that spectrum's dispersion.", "check_against_measurements": {"summary": "Against measurements on dense films and bulk glasses of oxides and oxynitrides, this method's mean error, and its root-mean-square error in a change, were: density 1% low and 5% (45 cases); Young's modulus 18% low and 21% (29 cases); index 1% high and 3% (34 cases); dielectric constant κ 3% low and 37% (76 cases); Tauc gap 13% low and 23% (31 cases, and 1 with no value). Over amorphous materials of all sorts, they were 1% high and 2% for 50 bond lengths, and 1% high and 13% for 53 coordination numbers. No formation energy or thermal conductivity was compared.", "properties": {"density": {"bar": "met", "least_change_taken_as_resolved": "12%"}, "Young's modulus": {"bar": "missed, with an error in a change of 21% (23% among films), against a bar of 11% and 64% for predicting no change", "least_change_taken_as_resolved": "26%"}, "refractive index": {"bar": "missed, with an error in a change of 4.1% among films, against a bar of 3.5% and 19% for predicting no change", "least_change_taken_as_resolved": "7%"}, "dielectric constant κ": {"bar": "missed, with an error in a change of 37% (45% among films), against a bar of 15% and 90% for predicting no change", "least_change_taken_as_resolved": "57%"}, "Tauc gap": {"bar": "missed, with an error in a change of 23%, against a bar of 9% and 39% for predicting no change", "least_change_taken_as_resolved": "26%"}, "mean bond length": {"bar": "missed, with an error in a change of 2.7% among films, against a bar of 2% and 22% for predicting no change", "least_change_taken_as_resolved": "4%"}, "mean coordination number": {"bar": "missed, with an error in a change of 13% (15% among films), against a bar of 10% and 69% for predicting no change", "least_change_taken_as_resolved": "17%"}}}, "atoms_in_the_cell": {"Al": 6, "Hf": 10, "La": 14, "O": 64, "Si": 7}, "density_g_per_cm3": 6.038, "youngs_modulus_gpa": 109.873, "mean_coordination": 5.811, "mean_bond_length_angstrom": 2.186, "formation_energy_ev_per_atom": -3.56, "static_dielectric_constant": 15.799, "refractive_index": 1.908, "tauc_gap_ev": 5.758, "bulk_modulus_gpa": 97.819, "shear_modulus_gpa": 41.847, "electronic_dielectric_constant": 3.556, "hse06_gap_between_levels_at_gamma_ev": 5.487, "failures": [], "structure_from_the_learned_potential": {"cubic_cell_side_angstrom": 11.204, "positions_angstrom": {"Al": [[7.169, 4.386, 10.351], [1.849, 2.319, 10.926], [5.367, 6.352, 9.139], [8.634, 4.669, 1.606], [3.346, 10.605, 4.192], [3.381, 11.052, 1.091]], "Hf": [[0.979, 10.32, 6.751], [3.17, 4.909, 4.082], [8.977, 10.218, 9.033], [5.855, 9.792, 2.839], [8.29, 1.599, 3.122], [2.976, 4.238, 7.912], [0.896, 10.28, 10.193], [2.608, 8.215, 2.076], [2.251, 6.846, 10.09], [8.484, 10.317, 1.042]], "La": [[5.744, 9.303, 10.411], [5.122, 2.361, 1.719], [10.877, 9.612, 3.528], [8.062, 7.377, 3.65], [9.908, 2.029, 10.834], [8.033, 7.084, 7.748], [9.98, 7.286, 11.198], [6.24, 3.467, 5.791], [5.262, 6.059, 1.567], [1.002, 2.766, 2.707], [4.91, 7.377, 5.556], [4.373, 1.396, 8.771], [6.622, 10.8, 6.088], [0.672, 6.617, 6.14]], "O": [[2.654, 5.288, 6.108], [2.828, 3.081, 9.698], [8.346, 3.342, 7.393], [4.245, 9.285, 1.451], [6.599, 2.572, 3.61], [1.04, 5.116, 3.571], [10.082, 5.116, 6.477], [8.462, 1.236, 5.28], [7.485, 9.834, 4.085], [5.933, 4.059, 0.349], [0.83, 1.096, 10.195], [10.952, 10.151, 8.307], [0.205, 8.843, 5.8], [5.642, 7.03, 10.729], [3.719, 4.16, 2.321], [4.801, 10.28, 8.002], [0.57, 5.606, 10.662], [0.79, 8.228, 10.134], [10.115, 5.532, 2.051], [7.178, 6.817, 5.655], [0.682, 7.468, 2.083], [8.031, 9.597, 7.4], [0.505, 3.115, 0.579], [5.646, 7.534, 7.874], [1.283, 5.617, 8.313], [10.643, 2.482, 6.547], [1.907, 10.059, 0.749], [2.296, 10.673, 8.524], [10.572, 3.814, 8.806], [10.052, 6.424, 8.868], [6.601, 1.441, 7.743], [9.459, 8.716, 1.9], [2.064, 9.607, 3.528], [8.625, 5.045, 11.1], [3.716, 5.767, 9.089], [7.031, 0.382, 2.016], [5.017, 5.088, 4.737], [8.794, 2.922, 1.697], [4.155, 0.181, 2.792], [4.472, 0.289, 10.934], [4.782, 9.789, 4.773], [7.399, 5.534, 2.45], [10.177, 10.423, 10.868], [10.52, 7.037, 4.174], [10.268, 2.283, 3.953], [3.192, 6.897, 3.517], [4.804, 3.669, 7.621], [5.782, 7.794, 3.309], [4.695, 1.54, 5.779], [7.664, 10.939, 10.45], [6.923, 9.061, 1.255], [6.777, 5.319, 8.935], [8.429, 8.436, 9.838], [9.684, 0.239, 2.272], [2.672, 2.821, 4.507], [2.446, 0.304, 5.444], [9.147, 1.1, 8.581], [3.425, 8.503, 9.461], [2.651, 1.598, 1.156], [2.988, 6.815, 0.662], [2.662, 8.838, 6.854], [7.672, 2.751, 9.86], [2.522, 2.316, 7.134], [10.929, 0.156, 5.443]], "Si": [[7.894, 2.092, 8.41], [3.401, 9.471, 8.167], [9.936, 3.745, 7.253], [11.146, 5.316, 9.206], [0.029, 6.243, 2.95], [3.103, 1.815, 5.716], [10.077, 1.52, 5.376]]}}, "structure_relaxed_by_dft": {"cubic_cell_side_angstrom": 11.202, "positions_angstrom": {"Al": [[7.185, 4.392, 10.348], [1.855, 2.321, 10.92], [5.358, 6.34, 9.146], [8.643, 4.65, 1.612], [3.333, 10.605, 4.199], [3.367, 11.057, 1.091]], "Hf": [[0.98, 10.321, 6.747], [3.179, 4.926, 4.091], [8.991, 10.221, 9.029], [5.839, 9.798, 2.835], [8.286, 1.576, 3.119], [2.984, 4.246, 7.909], [0.895, 10.275, 10.183], [2.597, 8.221, 2.064], [2.243, 6.836, 10.09], [8.468, 10.291, 1.03]], "La": [[5.733, 9.303, 10.401], [5.122, 2.357, 1.704], [10.863, 9.593, 3.534], [8.039, 7.374, 3.642], [9.906, 1.974, 10.854], [8.015, 7.101, 7.768], [9.98, 7.259, 0.004], [6.258, 3.466, 5.782], [5.261, 6.058, 1.577], [1.005, 2.827, 2.695], [4.901, 7.374, 5.561], [4.36, 1.396, 8.755], [6.611, 10.791, 6.093], [0.687, 6.605, 6.127]], "O": [[2.705, 5.342, 6.121], [2.843, 3.076, 9.693], [8.349, 3.333, 7.381], [4.235, 9.297, 1.442], [6.603, 2.559, 3.604], [1.046, 5.164, 3.63], [10.103, 5.103, 6.465], [8.47, 1.238, 5.27], [7.479, 9.835, 4.084], [5.941, 4.06, 0.34], [0.849, 1.088, 10.191], [10.956, 10.151, 8.314], [0.2, 8.829, 5.824], [5.637, 7.029, 10.73], [3.723, 4.171, 2.328], [4.81, 10.277, 7.996], [0.574, 5.587, 10.658], [0.777, 8.22, 10.151], [10.13, 5.497, 2.068], [7.183, 6.839, 5.669], [0.678, 7.467, 2.08], [8.019, 9.593, 7.412], [0.504, 3.107, 0.567], [5.627, 7.541, 7.894], [1.279, 5.593, 8.299], [10.653, 2.465, 6.543], [1.895, 10.058, 0.758], [2.3, 10.671, 8.51], [10.564, 3.798, 8.806], [10.047, 6.416, 8.861], [6.601, 1.44, 7.743], [9.445, 8.698, 1.896], [2.049, 9.617, 3.524], [8.628, 5.06, 11.111], [3.71, 5.758, 9.107], [7.016, 0.361, 2.02], [5.029, 5.093, 4.745], [8.784, 2.901, 1.687], [4.142, 0.18, 2.792], [4.461, 0.306, 10.93], [4.775, 9.788, 4.766], [7.413, 5.511, 2.467], [10.178, 10.454, 10.865], [10.492, 7.066, 4.174], [10.283, 2.274, 3.932], [3.2, 6.912, 3.511], [4.812, 3.681, 7.611], [5.772, 7.791, 3.299], [4.701, 1.548, 5.781], [7.662, 10.95, 10.446], [6.9, 9.047, 1.251], [6.777, 5.322, 8.932], [8.438, 8.453, 9.871], [9.669, 0.231, 2.25], [2.672, 2.847, 4.513], [2.444, 0.318, 5.442], [9.149, 1.089, 8.581], [3.407, 8.497, 9.454], [2.645, 1.602, 1.163], [2.988, 6.822, 0.662], [2.68, 8.833, 6.829], [7.689, 2.76, 9.86], [2.523, 2.334, 7.134], [10.94, 0.144, 5.428]], "Si": [[7.897, 2.09, 8.41], [3.405, 9.464, 8.152], [9.943, 3.733, 7.246], [11.14, 5.301, 9.2], [0.017, 6.256, 2.967], [3.104, 1.825, 5.712], [10.091, 1.515, 5.36]]}}, "run_times": ["melt and quench on the learned potential PET-MAD-S 1.6 (with VASP's single points, to correct its pressure), 6 runs (98 to 101 atoms): 4,040 to 12,824 s each on 4 vCPUs (AMD EPYC, Intel Xeon).", "r²SCAN+rVV10 relaxation in VASP, 6 runs (98 to 101 atoms): 375 to 1,686 s each on 16 vCPUs (AMD EPYC, Intel Xeon).", "r²SCAN response to a field in VASP, 4 runs (98 to 101 atoms): 1,722 to 3,890 s each on 16 vCPUs (AMD EPYC).", "r²SCAN+rVV10 force constants in VASP, 4 runs (98 to 101 atoms): 681 to 1,300 s each on 16 vCPUs (AMD EPYC, Intel Xeon).", "r²SCAN+rVV10 elastic constants in VASP, 6 runs (98 to 101 atoms): 1,570 to 2,872 s each on 16 vCPUs (AMD EPYC).", "HSE06 levels in VASP, 4 runs (98 to 101 atoms): 264 to 467 s each on 16 vCPUs (AMD EPYC, Intel Xeon).", "r²SCAN optical spectrum in VASP, 4 runs (98 to 101 atoms): 876 to 1,402 s each on 16 vCPUs (AMD EPYC, Intel Xeon)."]}